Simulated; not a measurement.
{"material": "Zr₂Ni on CdTe(001)", "family": "metallic compounds on III–V and II–VI semiconductors", "design": {"semiconductor": "CdTe", "face": "(001)", "contact": "Zr2Ni"}, "name": "Zr₂Ni on CdTe(001)", "semiconductor": "CdTe", "semiconductor_face": "(001)", "contact": "Zr2Ni", "contact_structure": "relaxed from COD 1539772", "contact_space_group": "I4/mcm", "spin": "none, so any magnetic order is left out", "terminating_element": null, "segregated_element": null, "method": "Periodic cells of alternating semiconductor and contact, each with two interfaces and its own orientation of the contact, which takes the strain. The learned potential PET-MAD chose each cell's endings and arrangement. Our DFT code then relaxed all but the semiconductor's middle in r²SCAN (PAW, 480 eV). A barrier joins r²SCAN's Fermi level to the bulk's HSE06 band edges through the electrostatic potential in that middle, with spin–orbit coupling in the valence edge. It and the interface energy are means of the cell's two interfaces. The interface energy is against the bulk semiconductor and the strained contact, whose strain energy is the learned potential's, at the chemical potentials given, which are in the middle of any range that is left free, and against the pure element for any added atoms. That with no reservoir has each cell at the potentials that favour it least, of those that the two crystals allow. A relaxation has settled once its forces are under 0.12 eV/Å and the next step promises under 0.03 eV, or once they are under 0.35 eV/Å and two steps have gained under 0.03 eV.", "check_against_measurements": {"summary": "This method failed its comparison with measurements on such contacts. Against 47 published barriers of cleanly laid contacts on III–V crystals, nearly all pure metals and two on an antimony-covered face, it was 0.30 eV off (root mean square), and 0.19 eV too low on average. The difference between two contacts on one crystal was 0.22 eV off, which is worse than the 0.17 eV of predicting none, though the difference between two semiconductors under one metal did beat that. These compounds, the ordered alloys and interface energies are unchecked. So these values are this method's, and aren't known to be a real contact's.", "properties": {}}, "notes": ["every interface is clean and at 0 K; the search lets the outer 3 to 4 Å of each crystal mix, which for a reactive metal can take up most or all of the contact, as that may be only 11 Å thick", "the search is short and can miss the lowest arrangement, and the barriers have no image lowering or band bending", "the k-mesh is shifted to leave out the zone's centre, so states at a band's very edge aren't sampled; a negative barrier means that the Fermi level lies in the band, and its size is rough", "VASP supplied the band edges' small steps from the k-mesh to the true extrema, and the spin–orbit shift", "the comparison with measurements above has no II–VI crystal; in a separate one, electron barriers on ZnS, ZnTe and CdTe were nearly 0.4 eV too low"], "caution": "Some of these results are doubtful; see the notes after them.", "electron_barrier_eV": 0.26, "hole_barrier_eV": 0.98, "hse06_band_gap_eV": 1.24, "interface_energy_J_per_m2": 0.01, "interface_energy_with_no_reservoir_J_per_m2": 0.44, "values_are": "means over the cells", "cells_without_a_result": 0, "barrier_standard_error_eV": 0.18, "barrier_standard_error_is": "from the difference between a cell's two interfaces", "chemical_potentials_against_the_elements_eV": {"Cd": -0.57, "Te": -0.57, "Zr": -0.23, "Ni": -0.47}, "cells": [{"contact_face": "(001)", "contact_strains_percent": [1.4, 1.4], "area_angstrom2": 43.0, "formula": "Cd13Ni10Te16Zr23", "electron_barrier_eV": 0.19, "hole_barrier_eV": 1.05, "interface_energy_J_per_m2": 0.02, "rough_electron_barriers_at_the_semiconductors_upper_and_lower_faces_from_the_field_in_its_middle_eV": [0.13, 0.26], "k_mesh": [4, 4, 1], "largest_force_eV_per_angstrom": 0.096, "relaxation_settled": true, "thickest_mixed_layer_angstrom": 1.1, "contact_atoms": 33, "contact_atoms_over_3.6_angstrom_from_the_semiconductors": 18, "structure_from_the_learned_potential": {"lattice_angstrom": [[4.639, 4.639, 0.0], [-4.639, 4.639, 0.0], [2.165, 1.364, 37.833]], "species": ["Zr", "Zr", "Zr", "Zr", "Ni", "Ni", "Zr", "Zr", "Zr", "Zr", "Te", "Te", "Cd", "Zr", "Te", "Te", "Cd", "Cd", "Te", "Te", "Cd", "Cd", "Te", "Te", "Cd", "Cd", "Te", "Te", "Cd", "Cd", "Te", "Te", "Cd", "Cd", "Te", "Te", "Cd", "Cd", "Zr", "Zr", "Te", "Te", "Ni", "Ni", "Zr", "Zr", "Zr", "Zr", "Ni", "Ni", "Zr", "Zr", "Zr", "Zr", "Ni", "Ni", "Zr", "Zr", "Zr", "Zr", "Ni", "Ni"], "cartesian_positions_angstrom": [[0.011, 9.204, -15.56], [0.012, 2.928, -15.524], [-1.518, 6.063, -15.513], [1.542, 6.065, -15.51], [2.353, 3.754, -14.416], [-2.33, 3.757, -14.416], [0.003, 4.545, -13.014], [0.007, 7.615, -12.984], [3.185, 6.04, -12.953], [-3.167, 6.042, -12.948], [-2.266, 3.73, -11.15], [2.274, 3.735, -11.153], [0.0, 5.927, -10.417], [0.004, 0.231, -10.085], [0.002, 2.477, -8.307], [0.004, 7.332, -8.054], [-2.21, 2.291, -6.545], [2.219, 2.292, -6.547], [-2.32, 4.639, -4.92], [2.32, 4.639, -4.92], [4.639, 4.639, -3.28], [0.0, 4.639, -3.28], [0.0, 2.32, -1.64], [0.0, 6.959, -1.64], [2.32, 6.959, 0.0], [2.32, 2.32, 0.0], [-2.32, 4.639, 1.64], [2.32, 4.639, 1.64], [4.639, 4.639, 3.28], [0.0, 4.639, 3.28], [0.0, 2.32, 4.92], [0.0, 6.959, 4.92], [2.346, 6.912, 6.555], [2.302, 2.31, 6.52], [-2.239, 4.647, 8.146], [2.151, 4.597, 8.286], [0.012, 8.643, 9.456], [-0.148, 5.615, 9.821], [2.286, 4.429, 11.564], [0.635, 7.434, 12.001], [-1.164, 2.655, 12.024], [-2.366, 6.211, 12.109], [-0.062, 5.089, 12.86], [-0.226, 0.436, 13.034], [2.132, 5.83, 14.405], [-2.431, 4.324, 14.407], [0.653, 2.818, 14.406], [-0.919, 7.494, 14.486], [-0.159, 5.067, 15.686], [-0.102, 0.51, 15.698], [-2.461, 5.922, 16.997], [-0.958, 2.776, 17.004], [0.684, 7.426, 17.026], [2.175, 4.292, 17.023], [-0.132, 0.478, 18.31], [-0.147, 5.1, 18.306], [2.173, 5.892, 19.634], [-0.922, 7.432, 19.625], [0.645, 2.787, 19.63], [-2.461, 4.312, 19.62], [-0.143, 5.107, 20.896], [-0.141, 0.47, 20.901]]}, "structure_relaxed_in_r2scan": {"lattice_angstrom": [[4.639, 4.639, 0.0], [-4.639, 4.639, 0.0], [2.191, 1.372, 37.775]], "species": ["Zr", "Zr", "Zr", "Zr", "Ni", "Ni", "Zr", "Zr", "Zr", "Zr", "Te", "Te", "Cd", "Zr", "Te", "Te", "Cd", "Cd", "Te", "Te", "Cd", "Cd", "Te", "Te", "Cd", "Cd", "Te", "Te", "Cd", "Cd", "Te", "Te", "Cd", "Cd", "Te", "Te", "Cd", "Cd", "Zr", "Zr", "Te", "Te", "Ni", "Ni", "Zr", "Zr", "Zr", "Zr", "Ni", "Ni", "Zr", "Zr", "Zr", "Zr", "Ni", "Ni", "Zr", "Zr", "Zr", "Zr", "Ni", "Ni"], "cartesian_positions_angstrom": [[0.01, 9.203, -15.546], [-0.001, 2.906, -15.522], [-1.527, 6.064, -15.512], [1.534, 6.058, -15.512], [2.322, 3.755, -14.417], [-2.314, 3.749, -14.414], [0.006, 4.593, -13.049], [0.007, 7.592, -13.021], [3.203, 6.057, -12.964], [-3.192, 6.064, -12.971], [-2.271, 3.764, -11.166], [2.281, 3.764, -11.16], [0.004, 5.991, -10.455], [0.006, 0.234, -10.086], [0.005, 2.496, -8.329], [0.002, 7.344, -8.025], [-2.201, 2.292, -6.566], [2.208, 2.292, -6.566], [-2.32, 4.639, -4.92], [2.32, 4.639, -4.92], [4.639, 4.639, -3.28], [0.0, 4.639, -3.28], [0.0, 2.32, -1.64], [0.0, 6.959, -1.64], [2.32, 6.959, 0.0], [2.32, 2.32, 0.0], [-2.32, 4.639, 1.64], [2.32, 4.639, 1.64], [4.639, 4.639, 3.28], [0.0, 4.639, 3.28], [0.0, 2.32, 4.92], [0.0, 6.959, 4.92], [2.342, 6.943, 6.567], [2.308, 2.272, 6.532], [-2.26, 4.637, 8.174], [2.147, 4.591, 8.192], [-0.048, 8.629, 9.463], [-0.104, 5.572, 9.829], [2.308, 4.438, 11.562], [0.579, 7.408, 11.986], [-1.209, 2.632, 12.099], [-2.334, 6.274, 12.158], [-0.068, 5.083, 12.947], [-0.277, 0.417, 13.142], [2.105, 5.836, 14.43], [-2.465, 4.318, 14.421], [0.655, 2.811, 14.425], [-0.938, 7.491, 14.538], [-0.14, 5.081, 15.739], [-0.118, 0.495, 15.763], [-2.448, 5.939, 17.0], [-0.974, 2.775, 16.997], [0.684, 7.442, 17.061], [2.167, 4.277, 17.051], [-0.142, 0.472, 18.324], [-0.144, 5.102, 18.321], [2.189, 5.885, 19.611], [-0.912, 7.424, 19.626], [0.655, 2.781, 19.601], [-2.454, 4.315, 19.618], [-0.13, 5.089, 20.87], [-0.129, 0.474, 20.874]]}}, {"contact_face": "(211)", "contact_strains_percent": [2.0, -2.6], "area_angstrom2": 86.1, "formula": "Cd27Ni20Te33Zr44", "electron_barrier_eV": 0.33, "hole_barrier_eV": 0.92, "interface_energy_J_per_m2": 0.01, "rough_electron_barriers_at_the_semiconductors_upper_and_lower_faces_from_the_field_in_its_middle_eV": [-0.02, 0.67], "depth_of_the_deepest_atom_whose_bonding_differs_from_the_bulks_angstrom": 3.4, "k_mesh": [4, 4, 1], "largest_force_eV_per_angstrom": 0.093, "relaxation_settled": true, "thickest_mixed_layer_angstrom": 0.3, "contact_atoms": 64, "contact_atoms_over_3.6_angstrom_from_the_semiconductors": 32, "structure_from_the_learned_potential": {"lattice_angstrom": [[-9.278, 0.0, 0.0], [-4.639, -9.278, 0.0], [-2.92, -4.217, 37.295]], "species": ["Ni", "Ni", "Zr", "Zr", "Zr", "Zr", "Zr", "Zr", "Zr", "Zr", "Ni", "Ni", "Ni", "Zr", "Ni", "Zr", "Zr", "Zr", "Te", "Zr", "Zr", "Cd", "Te", "Te", "Te", "Te", "Cd", "Cd", "Cd", "Te", "Te", "Te", "Te", "Cd", "Cd", "Cd", "Cd", "Te", "Te", "Te", "Te", "Cd", "Cd", "Cd", "Cd", "Te", "Te", "Te", "Te", "Cd", "Cd", "Cd", "Cd", "Te", "Te", "Te", "Te", "Cd", "Cd", "Cd", "Cd", "Te", "Te", "Te", "Te", "Cd", "Cd", "Cd", "Cd", "Te", "Te", "Te", "Te", "Cd", "Cd", "Cd", "Te", "Te", "Zr", "Zr", "Te", "Zr", "Te", "Zr", "Ni", "Zr", "Ni", "Zr", "Ni", "Ni", "Zr", "Zr", "Zr", "Zr", "Zr", "Zr", "Zr", "Zr", "Ni", "Ni", "Ni", "Ni", "Zr", "Zr", "Zr", "Zr", "Zr", "Zr", "Zr", "Zr", "Ni", "Ni", "Ni", "Ni", "Zr", "Zr", "Zr", "Zr", "Zr", "Zr", "Zr", "Zr", "Ni", "Ni"], "cartesian_positions_angstrom": [[-7.725, -4.522, -15.951], [-5.375, -9.163, -15.858], [-3.126, -5.278, -15.661], [-5.427, -0.639, -15.574], [-9.292, -6.746, -15.271], [-2.347, -2.075, -15.266], [-6.105, -6.618, -15.24], [-8.439, -1.919, -15.188], [-5.429, -3.421, -14.742], [-12.331, -8.018, -14.694], [-10.009, -4.261, -14.668], [-7.644, -8.936, -14.569], [-2.819, -4.022, -13.414], [-7.865, -4.444, -13.351], [-9.683, -8.668, -13.162], [-5.477, -9.146, -13.155], [-6.897, -1.056, -12.689], [-4.687, -5.713, -12.62], [-7.555, -7.131, -12.62], [-10.466, -6.116, -12.448], [-3.702, -1.797, -12.429], [-9.908, -2.689, -12.409], [-12.649, -7.965, -11.52], [-6.046, -3.43, -11.39], [-2.789, -4.365, -10.802], [-1.82, -0.676, -10.595], [-9.493, -9.042, -10.389], [-9.016, -4.496, -10.108], [-4.711, -4.464, -8.432], [-9.334, -6.915, -8.47], [-9.089, -2.337, -8.283], [-4.75, -7.118, -8.161], [-4.6, -1.824, -7.976], [-6.988, -2.319, -6.489], [-2.077, -2.318, -6.596], [-7.095, -6.983, -6.573], [-11.62, -6.97, -6.612], [-6.959, 0.0, -4.92], [-2.32, 0.0, -4.92], [-6.959, -4.639, -4.92], [-11.598, -4.639, -4.92], [-4.639, -4.639, -3.28], [-9.278, -4.639, -3.28], [0.0, 0.0, -3.28], [-4.639, 0.0, -3.28], [-4.639, -2.32, -1.64], [-9.278, -2.32, -1.64], [-4.639, -6.959, -1.64], [-9.278, -6.959, -1.64], [-11.598, -6.959, 0.0], [-6.959, -6.959, 0.0], [-6.959, -2.32, 0.0], [-2.32, -2.32, 0.0], [-11.598, -4.639, 1.64], [-6.959, -4.639, 1.64], [-6.959, 0.0, 1.64], [-2.32, 0.0, 1.64], [-9.278, -9.278, 3.28], [-4.639, -9.278, 3.28], [-4.639, -4.639, 3.28], [-9.278, -4.639, 3.28], [-9.278, -6.959, 4.92], [-4.639, -6.959, 4.92], [-4.639, -2.32, 4.92], [-9.278, -2.32, 4.92], [-2.278, -2.413, 6.533], [-6.946, -2.293, 6.588], [-11.6, -6.873, 6.549], [-6.946, -6.904, 6.562], [-3.093, -4.592, 8.054], [-6.144, -9.316, 8.144], [-11.18, -9.178, 8.301], [-7.485, -4.666, 8.321], [-3.93, -0.579, 9.325], [-10.058, -5.247, 9.413], [-8.738, -1.835, 9.512], [-4.039, -7.125, 10.727], [-5.773, -2.514, 10.672], [-7.858, -4.574, 11.487], [-5.86, -9.35, 11.394], [-8.536, -7.759, 11.592], [-7.154, -0.13, 11.605], [-1.873, -3.22, 11.748], [-4.625, -4.654, 11.942], [-8.795, -2.01, 12.205], [-10.854, -6.026, 12.245], [-6.251, -6.685, 12.254], [-3.9, -1.264, 12.432], [-8.568, -6.202, 13.628], [-1.621, -1.583, 13.724], [-6.251, -2.428, 13.798], [-3.903, -7.088, 13.848], [-10.183, -8.487, 14.216], [-9.259, -3.771, 14.282], [-3.173, -3.874, 14.423], [-6.955, -8.382, 14.307], [-8.513, -0.61, 14.624], [-6.186, -5.199, 14.691], [-10.833, -5.964, 14.934], [-3.914, -1.271, 15.021], [-3.835, -5.596, 16.279], [-6.158, -0.92, 16.229], [-8.474, -6.238, 16.401], [-1.508, -1.613, 16.432], [-7.707, -3.049, 16.83], [-5.391, -7.702, 16.842], [-11.542, -7.729, 16.918], [-4.616, -3.07, 16.972], [-10.76, -4.484, 17.322], [-8.456, -9.096, 17.312], [-6.135, -5.209, 17.552], [-8.454, -0.566, 17.522], [-8.39, -4.84, 18.829], [-1.433, -0.194, 18.812], [-3.758, -5.546, 19.045], [-6.077, -0.944, 19.046], [-2.97, -2.323, 19.432], [-9.946, -6.946, 19.436], [-6.836, -6.981, 19.512], [-9.132, -2.368, 19.524], [-6.054, -3.794, 19.969], [-13.009, -8.429, 19.911], [-10.695, -4.457, 20.14], [-8.377, -9.096, 20.112]]}, "structure_relaxed_in_r2scan": {"lattice_angstrom": [[-9.278, 0.0, 0.0], [-4.639, -9.278, 0.0], [-2.951, -4.18, 37.269]], "species": ["Ni", "Ni", "Zr", "Zr", "Zr", "Zr", "Zr", "Zr", "Zr", "Zr", "Ni", "Ni", "Ni", "Zr", "Ni", "Zr", "Zr", "Zr", "Te", "Zr", "Zr", "Cd", "Te", "Te", "Te", "Te", "Cd", "Cd", "Cd", "Te", "Te", "Te", "Te", "Cd", "Cd", "Cd", "Cd", "Te", "Te", "Te", "Te", "Cd", "Cd", "Cd", "Cd", "Te", "Te", "Te", "Te", "Cd", "Cd", "Cd", "Cd", "Te", "Te", "Te", "Te", "Cd", "Cd", "Cd", "Cd", "Te", "Te", "Te", "Te", "Cd", "Cd", "Cd", "Cd", "Te", "Te", "Te", "Te", "Cd", "Cd", "Cd", "Te", "Te", "Zr", "Zr", "Te", "Zr", "Te", "Zr", "Ni", "Zr", "Ni", "Zr", "Ni", "Ni", "Zr", "Zr", "Zr", "Zr", "Zr", "Zr", "Zr", "Zr", "Ni", "Ni", "Ni", "Ni", "Zr", "Zr", "Zr", "Zr", "Zr", "Zr", "Zr", "Zr", "Ni", "Ni", "Ni", "Ni", "Zr", "Zr", "Zr", "Zr", "Zr", "Zr", "Zr", "Zr", "Ni", "Ni"], "cartesian_positions_angstrom": [[-7.749, -4.54, -15.941], [-5.38, -9.167, -15.848], [-3.103, -5.288, -15.672], [-5.399, -0.671, -15.602], [-9.281, -6.768, -15.3], [-2.355, -2.092, -15.305], [-6.105, -6.576, -15.267], [-8.45, -1.9, -15.207], [-5.396, -3.418, -14.801], [-12.321, -7.997, -14.708], [-9.99, -4.273, -14.678], [-7.657, -8.937, -14.574], [-2.788, -4.044, -13.412], [-7.853, -4.414, -13.363], [-9.695, -8.626, -13.19], [-5.524, -9.117, -13.161], [-6.874, -1.017, -12.746], [-4.687, -5.682, -12.664], [-7.554, -7.109, -12.643], [-10.468, -6.116, -12.458], [-3.677, -1.806, -12.462], [-9.904, -2.65, -12.488], [-12.667, -7.966, -11.542], [-6.035, -3.374, -11.395], [-2.805, -4.391, -10.803], [-1.874, -0.674, -10.591], [-9.484, -9.035, -10.401], [-9.044, -4.471, -10.145], [-4.691, -4.49, -8.435], [-9.343, -6.911, -8.447], [-9.076, -2.318, -8.278], [-4.764, -7.153, -8.159], [-4.59, -1.844, -7.959], [-6.971, -2.323, -6.498], [-2.065, -2.32, -6.607], [-7.094, -6.98, -6.584], [-11.639, -6.969, -6.626], [-6.959, 0.0, -4.92], [-2.32, 0.0, -4.92], [-6.959, -4.639, -4.92], [-11.598, -4.639, -4.92], [-4.639, -4.639, -3.28], [-9.278, -4.639, -3.28], [0.0, 0.0, -3.28], [-4.639, 0.0, -3.28], [-4.639, -2.32, -1.64], [-9.278, -2.32, -1.64], [-4.639, -6.959, -1.64], [-9.278, -6.959, -1.64], [-11.598, -6.959, 0.0], [-6.959, -6.959, 0.0], [-6.959, -2.32, 0.0], [-2.32, -2.32, 0.0], [-11.598, -4.639, 1.64], [-6.959, -4.639, 1.64], [-6.959, 0.0, 1.64], [-2.32, 0.0, 1.64], [-9.278, -9.278, 3.28], [-4.639, -9.278, 3.28], [-4.639, -4.639, 3.28], [-9.278, -4.639, 3.28], [-9.278, -6.959, 4.92], [-4.639, -6.959, 4.92], [-4.639, -2.32, 4.92], [-9.278, -2.32, 4.92], [-2.277, -2.384, 6.544], [-6.94, -2.301, 6.579], [-11.602, -6.865, 6.562], [-6.956, -6.896, 6.567], [-3.074, -4.578, 8.038], [-6.147, -9.273, 8.144], [-11.168, -9.218, 8.248], [-7.484, -4.636, 8.324], [-3.921, -0.609, 9.37], [-10.056, -5.282, 9.41], [-8.694, -1.789, 9.55], [-3.93, -7.135, 10.756], [-5.778, -2.544, 10.702], [-7.864, -4.594, 11.534], [-5.861, -9.342, 11.407], [-8.551, -7.807, 11.682], [-7.124, -0.144, 11.689], [-1.867, -3.244, 11.754], [-4.668, -4.705, 12.042], [-8.824, -2.033, 12.238], [-10.808, -6.022, 12.256], [-6.284, -6.71, 12.305], [-3.879, -1.315, 12.452], [-8.562, -6.198, 13.664], [-1.601, -1.59, 13.72], [-6.296, -2.441, 13.857], [-3.921, -7.129, 13.866], [-10.194, -8.533, 14.251], [-9.259, -3.766, 14.331], [-3.157, -3.899, 14.441], [-6.961, -8.404, 14.356], [-8.543, -0.602, 14.671], [-6.199, -5.203, 14.736], [-10.838, -5.955, 14.937], [-3.896, -1.289, 15.026], [-3.849, -5.604, 16.281], [-6.164, -0.931, 16.229], [-8.476, -6.234, 16.419], [-1.515, -1.597, 16.468], [-7.703, -3.055, 16.845], [-5.387, -7.7, 16.835], [-11.538, -7.695, 16.918], [-4.6, -3.045, 16.981], [-10.77, -4.451, 17.328], [-8.474, -9.075, 17.312], [-6.134, -5.214, 17.538], [-8.446, -0.57, 17.513], [-8.417, -4.825, 18.827], [-1.454, -0.181, 18.816], [-3.751, -5.558, 19.032], [-6.078, -0.951, 19.025], [-2.997, -2.334, 19.423], [-9.968, -6.952, 19.413], [-6.853, -6.954, 19.487], [-9.166, -2.346, 19.491], [-6.067, -3.787, 19.919], [-13.031, -8.433, 19.861], [-10.705, -4.428, 20.133], [-8.401, -9.07, 20.075]]}}], "notes_on_the_results": {"notes": ["in cells 1 and 2 the two interfaces together are rich in the semiconductor's anions, as the search could choose among a face's endings and add atoms; a real contact with fewer to draw on could have another barrier", "at electron barriers under 0.12 eV the Fermi level is inside r²SCAN's own conduction band, whose electrons may hold the barrier up", "the search could add or remove atoms at the chemical potentials given, as if from a reservoir, and the interface energy includes what that gained; had the two crystals been their only source, with pure elements left over, the same cells would give 0.44 J/m², or less if those elements reacted in turn", "the calculated gap is 0.2 to 0.4 eV narrower than the measured one"]}, "run_times": ["structure search with the learned potential PET-MAD, 2 runs (62 to 124 atoms): 358 to 697 s each on 16 vCPUs (AMD EPYC).", "r²SCAN relaxation in our DFT code, 2 runs (62 to 124 atoms): 58 to 212 s each on 16 vCPUs (AMD EPYC).", "r²SCAN single point in our DFT code (62 atoms): 196 s on 16 vCPUs (AMD EPYC).", "r²SCAN single point in our DFT code (124 atoms): 163 s on 60 vCPUs (Intel Xeon)."]}